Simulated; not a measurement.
{"formula": "LiSrMnCl6", "space_group": "C2", "property": "electric field gradients and quadrupole couplings", "method": {"name": "r²SCAN+U+rVV10 (U = 1.7 eV on Mn)", "program": "dft", "known_error": "In our tests on 74 crystals, none a known magnet or with a U, 83 quadrupole couplings lay typically 10% from the measured ones, but small ones can be far off, and in four salts with nearly degenerate d orbitals Fe's Mössbauer splittings were mostly 1.6 to 3 times too large."}, "notes": ["The gradients are for atoms at rest. Vzz is the tensor's principal value of largest size. A coupling is the size of eQVzz/h, for the isotope's tabulated quadrupole moment Q (Stone, IAEA, INDC(NDS)-0833, 2021). A site's number counts its element's sites in the structure's order.", "The gradients are those of the magnetic state, whose order, uneven filling of the orbitals or slight distortion can give a site a gradient or an asymmetry that the structure's symmetry forbids. Where it makes a site's atoms differ, the largest is given. An NQR line leaves out the hyperfine field of that order, which would split it.", "The remaining notes are on the crystal's structure and ground state.", "In our tests on five chlorides and bromides, the gap in r²SCAN with a U was up to 1.5 eV too narrow.", "r²SCAN+U+rVV10 can choose the wrong magnetic order, or give one to a crystal that really has none.", "With a U, an order of the d orbitals can distort a crystal far more than it really does."], "caution": "The crystal's structure or ground state is in some doubt; see the notes after the results.", "structure": {"cell": {"a": 6.61, "b": 10.651, "c": 6.204, "beta": 92.86}, "sites": [["Li", "2a", 0, 0, 0], ["Sr", "2b", 0, 0.3171, 0.5], ["Mn", "2a", 0, 0.6537, 0], ["Cl", "4c", 0.129, 0.813, 0.2229], ["Cl", "4c", 0.1707, 0.5045, 0.2128], ["Cl", "4c", 0.1908, 0.1397, 0.2371]], "relaxed_in": "r²SCAN+U+rVV10 (U = 1.7 eV on Mn)", "starting_structure": "a calculated one from the Alexandria database"}, "values": {"sites": {"Li": {"Vzz_1e21_V_per_m2": 0.07, "asymmetry": 0.49, "isotope": "7Li", "quadrupole_coupling_size_MHz": 0.067, "highest_NQR_line_MHz": 0.035}, "Sr": {"Vzz_1e21_V_per_m2": -2.6, "asymmetry": 0.54, "isotope": "87Sr", "quadrupole_coupling_size_MHz": 19.2, "highest_NQR_line_MHz": 3.12}, "Mn": {"Vzz_1e21_V_per_m2": -4.25, "asymmetry": 0.04, "isotope": "55Mn", "quadrupole_coupling_size_MHz": 33.9, "highest_NQR_line_MHz": 10.2}, "Cl1": {"Vzz_1e21_V_per_m2": 15.1, "asymmetry": 0.26, "Vzz_axis": "towards a neighbouring Mn", "isotope": "35Cl", "quadrupole_coupling_size_MHz": 29.8, "highest_NQR_line_MHz": 15.1}, "Cl2": {"Vzz_1e21_V_per_m2": 15.0, "asymmetry": 0.39, "Vzz_axis": "towards a neighbouring Mn", "isotope": "35Cl", "quadrupole_coupling_size_MHz": 29.6, "highest_NQR_line_MHz": 15.2}, "Cl3": {"Vzz_1e21_V_per_m2": 5.63, "asymmetry": 0.61, "Vzz_axis": "towards a neighbouring Mn", "isotope": "35Cl", "quadrupole_coupling_size_MHz": 11.1, "highest_NQR_line_MHz": 5.89}}}, "ground_state": {"method": "r²SCAN+U+rVV10", "program": "dft", "energy_above_hull_meV_per_atom": 49, "magnetic_order": "ferromagnetic", "kind_of_order_is_decided_in_this_method": false}, "notes_on_the_results": {"notes": ["By Löwdin's projections, Cl1's p orbital along the axis of Vzz holds 1.67 electrons, and the two across it 1.91 each on average; Cl2's p orbital along the axis of Vzz holds 1.68 electrons, and the two across it 1.91 each on average; Cl3's p orbital along the axis of Vzz holds 1.82 electrons, and the two across it 1.90 each on average. These counts move charge from anions to cations, so they compare only between sites with like neighbours, and to about 0.03 electron. In our tests such counts followed large changes of a gradient, but not always those of about 10%.", "The remaining notes are on the crystal's structure and ground state.", "The crystal's relaxation began in space group P312 with 9 atoms in the primitive cell, and didn't keep that symmetry.", "The magnetic order is undecided, since the lowest states are too close to rank with confidence.", "The gap depends on the order: in r²SCAN+U+rVV10 and on the same k-points, another state, with opposed spins and no net moment, has a gap that is 0.14 eV wider.", "The electrons with a U may settle in several states, and this is the lowest that a search found in this cell."]}, "run_times": {"this_property": ["r²SCAN+U+rVV10 single point with electric field gradients (9 atoms, 192 k-points, spin-polarised): 51 s on 16 vCPUs (Intel Xeon).", "r²SCAN+U+rVV10 single point (9 atoms, 192 k-points, spin-polarised): 49 s on 16 vCPUs (Intel Xeon).", "Together these used 27 vCPU-minutes."]}}